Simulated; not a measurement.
{"title": "Diffusion of V through ZrC, as an interstitial", "series": ["Guests in ZrC, between the sites", "V in conducting carbides, between the sites"], "method": "Plane-wave PAW DFT in our DFT code, in a neutral periodic cell of the ideal crystal, of fixed size, at 0 K, with no zero-point energy or spin–orbit coupling. The learned potential PET-OMat-S 1.0 proposed starting structures, and gives none of the values. r²SCAN relaxed them with quicker settings: a 2×2×2 k-mesh, a smearing of 0.2 eV, coarser grids, larger cores for a host's late metals, and plane waves that fade out around 390 eV. r²SCAN's energies are single points at those structures, on a 5×5×5 mesh (interpolated from a coarser one) with that cutoff at 390 eV and a search for lower electronic and magnetic states, and are extrapolated from a smearing of 0.1 eV to none. PBEsol, RPBE and optB86b-vdW gave single points on the coarse mesh, with spin only where r²SCAN has moments and with those structures stretched to each one's own lattice, and take r²SCAN's correction for the mesh.", "search": "The potential found 11 forms and tried 19 paths between them. r²SCAN then made 14 relaxations, screened the saddles that could matter by single points, and made 1 climbing-image elastic band, from bent starts. No saddle's vibrations were calculated. The search lets the guest push out a host atom that stays near, but adds no other defect to the ideal crystal. This is diffusion through the perfect lattice, while in a real film grain boundaries are often much faster.", "definitions": "The migration barrier is the highest saddle of the lowest path found on which the guest can travel without end, over the defect's lowest form. The highest saddle over the guest's own element is the solution energy plus the barrier. The guest comes from body-centred cubic V. The host's formation energy takes its carbon from diamond. A relaxation volume is by how much the defect would swell a free crystal, and directions are on the conventional cell's three axes.", "known_errors": "Interstitials' barriers in compounds haven't been checked against measurements. In tests, a final mesh 1.6 times as dense moved 9 barriers by 0.01 eV on average (0.4% of their size, and 0.03 eV at most), and 21 vacancies' formation energies by 0.03 eV on average (1.4% of their size, and 0.13 eV at most). Cells of twice the size moved 14 barriers by 0.09 eV on average (3.0% of their size, and 0.39 eV at most), and 12 vacancies' formation energies by 0.07 eV on average (2.3% of their size, and 0.29 eV at most). VASP in our DFT code's place moved 7 barriers by 0.01 eV on average (0.3% of their size, and 0.02 eV at most), and 4 vacancies' formation energies by 0.01 eV on average (0.3% of their size, and 0.02 eV at most). The search can miss a lower path or form. Of 53 routes that a test searched again, twice as hard and with other potentials, 4 ended with a saddle or a resting form over 0.1 eV lower, and 2 with one that much higher, by up to 23% of the barrier. ", "host": {"name": "ZrC", "structure": "rock salt", "space_group": "Fm-3m (225)", "r²SCAN lattice constants, Å": [4.712, 4.712, 4.712], "r²SCAN bulk modulus, GPa": 230, "supercell": "128 sites, at least 13.33 Å from their images", "formation energy, eV per atom": {"r²SCAN": -1.06, "PBEsol": -0.93, "RPBE": -0.92, "optB86b-vdW": -0.99}, "r²SCAN mean Bader charges, e": {"Zr": 2.0, "C": -2.0}, "r²SCAN chemical potentials, in eV from the pure elements'": {"Zr-rich (where C vacancies cost nothing)": {"Zr": -0.98, "C": -1.14}, "C-rich": {"Zr": -2.13, "C": 0.0}}}, "values": {"migration barrier, eV": {"r²SCAN": 1.91, "PBEsol": 1.59, "RPBE": 1.64, "optB86b-vdW": 1.6}, "solution energy, eV": {"r²SCAN": 5.51, "PBEsol": 5.95, "RPBE": 5.66, "optB86b-vdW": 5.86}, "highest saddle over the guest's own element, eV": {"r²SCAN": 7.41, "PBEsol": 7.54, "RPBE": 7.3, "optB86b-vdW": 7.46}, "directions": "That barrier is for travel in all three dimensions.", "agreement": "r²SCAN, PBEsol, RPBE and optB86b-vdW put the migration barrier from 1.59 to 1.91 eV, a spread of 17% of r²SCAN's value."}, "rates": {"about": "Each is log₁₀ of a rate in s⁻¹, as ν exp(−E/kT) with that functional's energy. ν is 5.7 THz, the frequency in a sine-shaped well of the limiting hop's r²SCAN height, length and mass. That leaves out the entropy and the number of equivalent hops, which can add two or more decades, and an error of 0.1 eV is 0.75 decades at 400 °C.", "one interstitial's passages over the highest saddle": {"100 °C": {"r²SCAN": -13.0, "PBEsol": -8.7, "RPBE": -9.4, "optB86b-vdW": -8.9}, "400 °C": {"r²SCAN": -1.5, "PBEsol": 0.9, "RPBE": 0.5, "optB86b-vdW": 0.8}, "800 °C": {"r²SCAN": 3.8, "PBEsol": 5.3, "RPBE": 5.1, "optB86b-vdW": 5.2}}}, "the lowest form, in r²SCAN": {"form": "The guest lies off the sites, 2.03 Å from the nearest.", "guest's nearest atoms' distances, Å": {"C": [1.93, 1.93, 1.93, 1.94], "Zr": [2.43, 2.43, 2.43, 2.43]}, "guest's Bader charge, e": 1.16, "guest's Bader volume, Å³": 7.6, "guest's moment, μB": 0.0, "relaxation volume, Å³": 20.5, "atoms around the guest (x y z from it, Å)": "C 1.12 -1.12 1.12; C -1.12 1.12 1.12; C 1.12 1.12 -1.12; C -1.12 -1.12 -1.12; Zr 1.39 -1.41 -1.41; Zr -1.41 1.39 -1.41; Zr -1.41 -1.41 1.39; Zr 1.40 1.40 1.40"}, "the highest saddle, in r²SCAN": {"on a hop in which": "the guest moves 2.35 Å", "guest's nearest atoms' distances, Å": {"C": [1.88, 1.88], "Zr": [2.21, 2.25]}, "guest's Bader charge, e": 0.96, "guest's Bader volume, Å³": 9.0, "guest's moment, μB": 0.0, "relaxation volume, Å³": 20.4, "atoms around the guest (x y z from it, Å)": "C -1.39 1.27 -0.01; C 1.27 -1.39 -0.01; Zr 1.56 1.56 0.00; Zr -1.59 -1.59 -0.02; C 1.11 1.11 2.22; C 1.11 1.11 -2.23; C -1.23 -1.23 2.26; C -1.23 -1.23 -2.29; Zr -1.26 1.16 2.36; Zr 1.16 -1.27 2.36; Zr -1.27 1.16 -2.37; Zr 1.16 -1.27 -2.37"}, "path": {"about": "Energies here are r²SCAN's with the quicker settings, over form A, which is the lowest with the final ones. These hops can be repeated without end, and each round advances the guest by 2.36 Å along [0 0 1] on average.", "forms": {"A": {"energy, eV": 0.0, "form": "The guest lies off the sites, 2.03 Å from the nearest."}}, "hops": [{"from": "A", "to": "A", "in which": "the guest moves 2.35 Å", "top, eV": 1.91}]}, "run_times": ["r²SCAN relaxation of the perfect supercell, in our DFT code (128 atoms): 56 s on 16 vCPUs (AMD EPYC).", "r²SCAN single points at the full cutoff, on the fine mesh with a search for lower electronic states, and on the coarse mesh, in our DFT code (128 atoms): 667 s on 16 vCPUs (AMD EPYC).", "single points in PBEsol, RPBE, optB86b-vdW, in our DFT code (128 atoms): 83 s on 8 vCPUs (AMD EPYC).", "relaxations of a reference crystal or molecule in each functional, in our DFT code, 8 runs (1 to 8 atoms): 4 to 14 s each on 8 vCPUs (AMD EPYC).", "a search for forms and paths with the learned potential PET-OMat-S 1.0, which only proposes structures (129 atoms): 585 s on 8 vCPUs (AMD EPYC).", "a stretch of the search for the lowest path, which is many r²SCAN relaxations and elastic bands, in our DFT code (129 atoms): 123 s on one H100.", "r²SCAN single points at the full cutoff, on the fine mesh with a search for lower electronic states, and on the coarse mesh, in our DFT code, 2 runs (129 atoms): 29 to 30 s each on one H100.", "single points in PBEsol, RPBE, optB86b-vdW, in our DFT code (129 atoms): 17 s on one H100."]}